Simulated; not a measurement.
{"formula": "PtAg2", "space_group": "P-3m1", "property": "optical response and colour of a metal", "method": {"name": "r²SCAN", "program": "dft", "known_error": "In our tests on 21 metals, its reflectance near 633 nm missed the measured one by 4 percentage points in the median, but by 19 to 28 in copper, TiN and AuAl₂, and in an earlier test by 38 in VN."}, "notes": ["The spectrum is that of independent particles, without local fields or spin–orbit coupling. The free electrons' damping isn't calculated, but taken as 0.1 eV. The transitions between bands are smeared by 0.1 eV, and their lifetimes, which would smooth peaks and dips, are left out.", "A reflectance is a flat surface's at normal incidence, and the colour is that of its mirror reflection in daylight. They and ε are means over polarisations. The film is free-standing and has that mean ε, and the sunlight is AM1.5G. The sphere is far smaller than the wavelength, and a value for a range is a mean over photon energy.", "r²SCAN puts the filled d bands of Ag too high, so any transitions from them begin too low, in a true metal by some tenths of an eV.", "The lowest plasmon is taken as the first energy at which ε₁ rises through zero with an ε₂ under 2, or under 5 if that zero is sharp."], "values": {"unscreened_plasma_energy_of_free_electrons_eV": 7.12, "least_unscreened_plasma_energy_over_polarisations_eV": 5.8, "polarisation_of_plasmon_and_onset": "across c", "lowest_plasmon_eV": null, "interband_onset_eV": null, "reflectance_percent": {"450 nm": 58, "550 nm": 58, "633 nm": 65, "650 nm": 67}, "permittivity_at_633_nm": {"ε1": -9.3, "ε2": 12}, "interband_ε2": {"0.5 eV": 40, "0.75 eV": 39, "1 eV": 36, "1.25 eV": 17, "1.5 eV": 12, "2 eV": 11, "3 eV": 7.8, "5 eV": 4.9}, "plasmonic_quality_−ε1/ε2_at_633_nm": 0.78, "colour_CIELAB": {"L*": 81, "a*": 3, "b*": 2, "C*": 4}, "sunlight_absorbed_by_an_opaque_piece_percent": 28, "daylight_through_a_10_nm_film_percent": 33, "width_of_hyperbolic_range_eV": 0.0, "absorption_of_a_small_sphere_in_water_um2_per_um3": {"400 to 700 nm": 24, "700 to 1350 nm": 3.4}, "mean_interband_ε2_from_800_to_2500_nm": 29}, "structure": {"cell": {"a": 2.819, "c": 7.112}, "sites": [["Pt", "1a", 0, 0, 0], ["Ag", "2d", "1/3", "2/3", 0.3321]], "relaxed_in": "r²SCAN", "starting_structure": "a calculated one from the Alexandria database"}, "ground_state": {"method": "r²SCAN", "program": "dft", "energy_above_hull_meV_per_atom": 0, "magnetic_order": "none"}, "notes_on_the_results": {"notes": ["The DFT code found the electrons' ground state again for the spectrum, with its own PAW datasets, at the structure that an earlier build had relaxed. The spectrum's ε₁ includes, at each photon energy, the part from the empty bands above those that are summed, and from the atoms' cores where their datasets allow that.", "The free electrons' plasma energy is 7.12 eV (7.7 across c and 5.8 along c). The plasmon is given for light polarised across c, where the crystal conducts best. That polarisation's ε₁ first rises through zero at 7.79 eV, but with an ε₂ of 2.8 that is too damped to count as a plasmon. With such a loss a zero counts only if its width is under a fifth of its energy, and this one's width is 5.53 eV. That polarisation has no plasmon up to 24 eV.", "Up to 8 eV, the mean ε₂ of the transitions between bands has a local peak of 45 at 0.8 eV. For light polarised across c, the ε₂ of the transitions between bands is already over 1 at 0.3 eV, the lowest energy that is looked at, so no onset is given.", "The absorption of a small sphere of it in water has no strong, clear peak between 0.5 and 5 eV, but rises to 81 μm² per μm³ by 5 eV. The sphere's plasmon needs ε₁ near −3.5 and a small ε₂.", "From 7.05 eV to 7.79 eV, ε₁ is negative for one polarisation and positive for another, and that is the widest of several such stretches. But to count as hyperbolic it has to be larger in size than ε₂ in both, and no such range is 0.05 eV wide. Within that stretch it comes nearest at 7.24 eV, where ε is −0.26 + 3.4i across c and 0.22 + 2.7i along c."]}, "run_times": {"this_property": ["r²SCAN single point with independent-particle optics (3 atoms, 1,125 k-points, 23 empty bands, k·p interpolation between the k-points): 59 s on 16 vCPUs (Intel Xeon)."]}}